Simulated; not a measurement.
{"formula": "Na2TlAgF6", "space_group": "R3", "property": "band gap", "method": {"name": "HSE06, without phonons or spin–orbit coupling, but for the values that name the coupling", "program": "dft", "known_error": "In our tests on 80 compounds of Cu or Ag, HSE06 missed the measured gap by 0.35 eV on average, and was usually too narrow."}, "notes": ["The change that spin–orbit coupling makes to the gap is from HSE06 made self-consistent with it.", "In our tests on five halides of Tl or Pb, HSE06's gap with the coupling was 0.4 to 1.0 eV narrower than the measured one.", "Coordinates of k are in the reciprocal axes of the conventional cell."], "values": {"band_gap_eV": 2.7, "gap_type": "indirect, but nearly direct", "valence_top_at": "zone-boundary point k = (0, 0.5, 1)", "conduction_bottom_at": "Γ", "least_direct_gap_eV": 2.72, "least_direct_gap_at": "Γ", "band_gap_with_spin_orbit_eV": 2.62, "gap_type_with_spin_orbit": "direct, or nearly so", "least_direct_gap_with_spin_orbit_eV": 2.62}, "structure": {"cell": {"a": 5.828, "c": 15.24}, "sites": [["Na", "3a", 0, 0, 0], ["Na", "3a", 0, 0, 0.4921], ["Tl", "3a", 0, 0, 0.7003], ["Ag", "3a", 0, 0, 0.2136], ["F", "9b", 0.0213, 0.7286, 0.604], ["F", "9b", 0.0276, 0.3445, 0.7641]], "relaxed_in": "r²SCAN", "starting_structure": "a calculated one from the Alexandria database"}, "ground_state": {"method": "r²SCAN", "program": "dft", "energy_above_hull_meV_per_atom": 24, "band_gap_eV": 1.31, "band_gap_with_spin_orbit_eV": 1.24, "magnetic_order": "none"}, "run_times": {"this_property": ["HSE06 single point with band energies, 2 runs (10 atoms): 7 s (3×3×3 k-mesh, bands at 1 k-point) and 47 s (100 k-points, bands at 2 k-points) on 16 vCPUs (Intel Xeon).", "HSE06+SOC single point with band energies (10 atoms, 3×3×3 k-mesh, bands at 1 k-point): 44 s on 16 vCPUs (Intel Xeon).", "Together these used 26 vCPU-minutes."]}}